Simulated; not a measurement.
{"formula": "CaPd2Sn", "space_group": "Pmmn", "property": "optical response and colour of a metal", "method": {"name": "r²SCAN", "program": "dft", "known_error": "In our tests on 21 metals, its reflectance near 633 nm missed the measured one by 4 percentage points in the median, but by 19 to 28 in copper, TiN and AuAl₂, and in an earlier test by 38 in VN."}, "notes": ["The spectrum is that of independent particles, without local fields or spin–orbit coupling. The free electrons' damping isn't calculated, but taken as 0.1 eV. The transitions between bands are smeared by 0.1 eV, and their lifetimes, which would smooth peaks and dips, are left out.", "A reflectance is a flat surface's at normal incidence, and the colour is that of its mirror reflection in daylight. They and ε are means over polarisations. The film is free-standing and has that mean ε, and the sunlight is AM1.5G. The sphere is far smaller than the wavelength, and a value for a range is a mean over photon energy.", "The lowest plasmon is taken as the first energy at which ε₁ rises through zero with an ε₂ under 2, or under 5 if that zero is sharp. The strongest peak of energy loss can lie far higher. Over 8 eV ε₁ often grazes zero, so the plasmon can be many eV wide, and another zero could have counted. Its energy hasn't been tested against measurement."], "caution": "The crystal's structure or ground state is in some doubt; see the notes after the results.", "values": {"unscreened_plasma_energy_of_free_electrons_eV": 4.95, "least_unscreened_plasma_energy_over_polarisations_eV": 3.11, "polarisation_of_plasmon_and_onset": "along a", "lowest_plasmon_eV": 11.39, "interband_onset_eV": null, "reflectance_percent": {"450 nm": 42, "550 nm": 53, "633 nm": 64, "650 nm": 65}, "permittivity_at_633_nm": {"ε1": -7.2, "ε2": 11}, "interband_ε2": {"0.5 eV": 17, "0.75 eV": 26, "1 eV": 24, "1.25 eV": 23, "1.5 eV": 19, "2 eV": 10, "3 eV": 7.5, "5 eV": 6.7}, "plasmonic_quality_−ε1/ε2_at_633_nm": 0.64, "colour_CIELAB": {"L*": 78, "a*": 5, "b*": 12, "C*": 13}, "sunlight_absorbed_by_an_opaque_piece_percent": 40, "daylight_through_a_10_nm_film_percent": 43, "width_of_hyperbolic_range_eV": 0.31, "absorption_of_a_small_sphere_in_water_um2_per_um3": {"400 to 700 nm": 29, "700 to 1350 nm": 4.5}, "mean_interband_ε2_from_800_to_2500_nm": 23}, "structure": {"origin_choice": 2, "cell": {"a": 4.609, "b": 6.882, "c": 5.361}, "sites": [["Ca", "2a", 0.25, 0.25, 0.1689], ["Pd", "4e", 0.25, 0.044, 0.6506], ["Sn", "2b", 0.25, 0.75, 0.3115]], "relaxed_in": "r²SCAN", "starting_structure": "a calculated one from the Alexandria database"}, "ground_state": {"method": "r²SCAN", "program": "dft", "energy_above_hull_meV_per_atom": 21, "magnetic_order": "none"}, "notes_on_the_results": {"notes": ["The free electrons' plasma energy is 4.95 eV (6.2 along a, 5.1 along b and 3.1 along c). The plasmon is given for light polarised along a, where the crystal conducts best. That polarisation's ε₁ first rises through zero at 3.34 eV, but with an ε₂ of 5.5 that is too damped to count as a plasmon. The lowest zero that is sharp, or has little loss, is the plasmon at 11.39 eV.", "Up to 8 eV, the mean ε₂ of the transitions between bands has local peaks of 26 at 0.8 eV and 7.2 at 4.4 eV. For light polarised along a, the ε₂ of the transitions between bands is already over 1 at 0.3 eV, the lowest energy that is looked at, so no onset is given. A clear window, in which it stays under 1 just above the plasmon, is looked for only where the plasmon lies under 5 eV.", "At 633 nm, by axis, ε is −9.0 + 7.1i along a, −9.6 + 9.7i along b and −2.9 + 17i along c. Depending on the polarisation, it reflects 70% along a, 67% along b and 54% along c, a contrast of 16 points.", "The absorption of a small sphere of it in water has no strong, clear peak between 0.5 and 5 eV, but rises to 67 μm² per μm³ by 5 eV. The sphere's plasmon needs ε₁ near −3.5 and a small ε₂.", "From 0.87 eV to 1.18 eV the crystal is hyperbolic: ε₁ is negative for one polarisation and positive for another, and in both larger in size than ε₂. The loss matters least at 1.04 eV, where ε is −41 + 28i along a, −12 + 35i along b and 16 + 13i along c. Its lower end is set by the positive ε₁, and just beyond it ε is 10 + 10i along c. Its upper end is set by the positive ε₁, and just beyond it ε is 19 + 19i along c.", "The remaining notes are on the crystal's structure and ground state.", "The crystal lies 21 meV per atom above another structure of this formula, one built by analogy with a form of EuPd₂Ge, in space group Pna2_1."]}, "run_times": {"this_property": ["r²SCAN single point with independent-particle optics (8 atoms, 336 k-points, 168-point k-mesh for the optics, 141 bands, k·p interpolation between the k-points): 2.8 min on 4 vCPUs (Intel Xeon)."]}}